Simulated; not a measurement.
{"formula": "C18H26Lu2N2O20", "space_group": "P-1", "property": "orbital make-up of the electronic states", "method": {"name": "r²SCAN+rVV10, with Löwdin's projections of the states", "program": "our DFT code", "known_error": "In our tests on 61 crystals, our DFT code and VASP agreed within 0.05 eV on a centre and 1 point on a share nine times in ten, but another choice of orbitals often changes a share by 10 to 60% of itself, and typically moves a centre by 0.1 eV, or by 0.3 for an early metal's d and 0.7 for a metal's p."}, "notes": ["Our DFT code projects the states on free atoms' orbitals, made orthogonal by Löwdin's method, and our own script averages over energy, so counts and shares are approximate.", "A shell's centre is the mean energy of the middle 80% of its filled states, over all its element's atoms, and its marks are the means around their 10% and 90% points. Its count includes its share of the bonds, so a formally empty shell has one too.", "What a shell has below the lowest energy that is counted, as in the 2s bands of N, O and F, is left out, so its count can be short.", "Energies are from the valence-band top, and states are counted down to −12 eV. A shell may have gaps between its marks, so its centre is a mean and needn't be a level. Weight in a distant band can pull a mark far out, and the centre too.", "The shares of the highest filled and the lowest empty state are means over any states that are degenerate with them. Those within 0.3 eV can differ, since a flatter band nearby can outweigh that state.", "The rest of the states lies in shells that aren't named, such as most elements' outer s, or in no orbital, as between the atoms. Most metals' empty p shells aren't projected on, so their neighbours' counts and shares take in part of that weight.", "The d shell of Lu is wide enough to take in part of the neighbours' states, so its weight in the filled states can be too high.", "r²SCAN puts Lu's filled 4f levels too high, so their centre is too shallow, and their share of the highest filled states can be too high.", "These states are calculated without spin–orbit coupling, which would split Lu 4f.", "The remaining notes are on the crystal's structure and ground state.", "The gap in r²SCAN+rVV10 is typically 20 to 30% too narrow, by our tests."], "values": {"filled_shells": {"N 2p": {"electrons_per_atom": 3.6, "centre_eV": -3.52, "lower_mark_eV": -9.7, "upper_mark_eV": -0.3}, "H 1s": {"electrons_per_atom": 0.5, "centre_eV": -5.72, "lower_mark_eV": -8.6, "upper_mark_eV": -2.4}, "Lu 5d": {"electrons_per_atom": 1.1, "centre_eV": -3.4, "lower_mark_eV": -6.8, "upper_mark_eV": -0.6}, "Lu 4f": {"electrons_per_atom": 14.0, "centre_eV": -1.47, "lower_mark_eV": -1.7, "upper_mark_eV": -1.0}, "C 2p": {"electrons_per_atom": 2.5, "centre_eV": -4.67, "lower_mark_eV": -9.3, "upper_mark_eV": -0.8}, "O 2p": {"electrons_per_atom": 4.8, "centre_eV": -2.96, "lower_mark_eV": -7.0, "upper_mark_eV": -0.4}}, "shares_within_0.3_eV_of_the_valence_band_top_percent": {"O 2p": 68, "C 2p": 15, "N 2p": 8, "Lu 4f": 4, "H 1s": 1, "Lu 5d": 1, "the rest": 3}, "shares_within_0.3_eV_of_the_conduction_band_bottom_percent": {"C 2p": 77, "O 2p": 15, "N 2p": 3, "Lu 5d": 1, "the rest": 4}, "shares_of_the_highest_filled_state_percent": {"O 2p": 70, "C 2p": 13, "N 2p": 10, "Lu 4f": 3, "H 1s": 1, "the rest": 3}, "shares_of_the_lowest_empty_state_percent": {"C 2p": 76, "O 2p": 14, "N 2p": 5, "Lu 5d": 1, "the rest": 4}}, "structure": {"cell": {"a": 5.252, "b": 8.596, "c": 15.175, "alpha": 107.32, "beta": 90.91, "gamma": 95.08}, "sites": [["N", "2i", 0.153, 0.1427, 0.3903], ["H", "2i", 0.0529, 0.0192, 0.644], ["H", "2i", 0.0363, 0.9032, 0.8976], ["H", "2i", 0.0867, 0.2216, 0.2767], ["H", "2i", 0.3197, 0.1422, 0.6529], ["H", "2i", 0.1361, 0.7429, 0.9036], ["H", "2i", 0.2832, 0.8752, 0.1552], ["H", "2i", 0.2598, 0.9545, 0.0273], ["H", "2i", 0.2078, 0.5811, 0.5672], ["H", "2i", 0.2441, 0.0847, 0.5083], ["H", "2i", 0.4867, 0.7617, 0.1736], ["H", "2i", 0.3439, 0.6485, 0.0311], ["H", "2i", 0.4569, 0.069, 0.1024], ["H", "2i", 0.4317, 0.3825, 0.0564], ["Lu", "2i", 0.0584, 0.6474, 0.2578], ["C", "2i", 0.2199, 0.2303, 0.3338], ["C", "2i", 0.2264, 0.4662, 0.9067], ["C", "2i", 0.306, 0.7238, 0.4312], ["C", "2i", 0.3078, 0.1556, 0.4631], ["C", "2i", 0.3865, 0.6596, 0.5791], ["C", "2i", 0.4501, 0.3292, 0.3458], ["C", "2i", 0.431, 0.555, 0.9787], ["C", "2i", 0.4616, 0.7453, 0.5176], ["C", "2i", 0.5143, 0.4289, 0.2824], ["O", "2i", 0.0406, 0.5419, 0.8924], ["O", "2i", 0.1017, 0.6312, 0.4144], ["O", "2i", 0.1408, 0.1335, 0.6707], ["O", "2i", 0.1926, 0.8589, 0.9107], ["O", "2i", 0.2846, 1.0124, 0.0942], ["O", "2i", 0.2406, 0.3211, 0.8555], ["O", "2i", 0.3144, 0.7971, 0.1896], ["O", "2i", 0.3344, 0.4614, 0.2368], ["O", "2i", 0.2552, 0.5233, 0.7206], ["O", "2i", 0.3856, 0.7946, 0.3725]], "relaxed_in": "r²SCAN+rVV10", "starting_structure": "a measured one from the Crystallography Open Database"}, "ground_state": {"method": "r²SCAN+rVV10", "program": "our DFT code", "energy_above_hull_meV_per_atom": 116, "magnetic_order": "none"}, "notes_on_the_results": {"notes": ["The remaining notes are on the crystal's structure and ground state.", "Its volume ends 9% smaller than in the measured structure from which it began. The calculation leaves out thermal and zero-point expansion."]}, "run_times": {"this_property": ["Our DFT code, r²SCAN+rVV10 single point with density of states (68 atoms, 45 k-points, 308-point k-mesh for the density of states): 3.3 min on 16 vCPUs (AMD EPYC)."]}}